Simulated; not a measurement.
{"formula": "Cd2TcBr8", "space_group": "C2/m", "property": "relaxed structure and formation energy", "method": {"name": "r²SCAN+rVV10", "program": "dft", "known_error": "On layered crystals in our tests, it missed measured formation enthalpies by 0.08 eV per atom and volumes by 1.9% on average. Its competing phases and elements may have used any of our builds. Put on one zero, their energies agreed within 0.13 meV per atom in nine of ten, but about one magnetic run in fifty ended in another state."}, "notes": ["The hull is built from a list of measured and predicted phases of these elements, in the same method. Most of those were relaxed by a learned potential and then loosely by DFT, which in a few left the potential's cell as it was.", "In our tests the cohesive energies of 22 transition metals missed by 0.4 eV per atom on average, and a compound carries its elements' errors in proportion.", "The density takes Tc's mass number as 98.", "A label such as Br1 counts that element's sites, in the structure's order.", "The formation energy is relative to hcp Cd, hcp Tc and solid Br₂.", "Our list of phases has no other structure of this formula, so none was compared.", "Technetium has no stable isotope, so this crystal is radioactive.", "Its gap is called direct or indirect in the zone of the magnetic cell, which is twice as large as the crystal's primitive cell and folds its bands.", "Without a U, the gap in r²SCAN+rVV10 of a compound with moments on an open d shell can be several times too narrow.", "r²SCAN+rVV10 can choose the wrong magnetic order, or give one to a crystal that really has none."], "structure": {"cell": {"a": 12.444, "b": 7.929, "c": 6.628, "beta": 89.79}, "sites": [["Cd", "4h", 0, 0.2758, 0.5], ["Tc", "2a", 0, 0, 0], ["Br", "4i", 0.12, 0, 0.6892], ["Br", "4i", 0.3616, 0, 0.353], ["Br", "8j", 0.1176, 0.2248, 0.1508]], "relaxed_in": "r²SCAN+rVV10", "before_relaxation": {"source": "a calculated one from the Alexandria database", "space_group": "C2/m", "cell": {"a": 16.176, "b": 7.353, "c": 6.719, "beta": 94.22}, "sites": [["Cd", "4i", 0.1558, 0, 0.4603], ["Tc", "2a", 0, 0, 0], ["Br", "4i", 0.142, 0, 0.8563], ["Br", "4i", 0.306, 0, 0.3807], ["Br", "8j", 0.0532, 0.2421, 0.2449]]}}, "values": {"formation_energy_eV_per_atom": -0.807, "energy_above_hull_meV_per_atom": 22, "cohesive_energy_eV_per_atom": 2.73, "band_gap_eV": 1.47, "gap_is_direct": false, "least_direct_gap_eV": 1.48, "density_g_per_cm3": 4.89, "volume_Å3_per_atom": 29.72, "magnetic_order": "antiferromagnetic", "kind_of_order_is_decided_in_this_method": true, "net_moment_μB_per_formula_unit": 0.0, "dimensions_of_bonding": 2, "is_polar": false, "nearest_neighbours_Å": {"Tc–Br": 2.52, "Cd–Br": 2.66}, "neighbours": {"Cd": "6 Br (2 at 2.66, 2 at 2.76 and 2 at 2.93 Å) [CdBr₆ octahedron, uneven bonds, angles 79 to 98°]", "Tc": "6 Br (4 at 2.52 and 2 at 2.54 Å) [TcBr₆ octahedron]", "Br1": "1 Tc at 2.54 Å and 2 Cd at 2.93 Å", "Br2": "2 Cd at 2.66 Å (84° apart)", "Br3": "1 Tc at 2.52 Å and 1 Cd at 2.76 Å (Tc–Br–Cd 97°)"}, "shortest_distances_of_other_pairs_Å": {"Cd–Cd": 3.56, "Cd–Tc": 3.97}, "lowest_mixture_of_other_formulas": [{"formula": "CdBr2", "space_group": "P6_3mc", "share_of_atoms": 0.545, "formation_energy_eV_per_atom": -1.048, "structure_is_from": "the Materials Project"}, {"formula": "TcBr4", "space_group": "Pbca", "share_of_atoms": 0.455, "formation_energy_eV_per_atom": -0.566, "structure_is_from": "the Materials Project"}], "energy_above_that_mixture_meV_per_atom": 22}, "notes_on_the_results": {"notes": ["DFT reaches this structure both by itself and after a learned potential has taken the relaxation's first steps. No distortion of lower symmetry was looked for, except any that an order of spins or orbitals brings, so the crystal may be unstable against one.", "Through its 6 Br, Cd shares edges with 2 Cd and 2 Tc. Through its 6 Br, Tc shares edges with 4 Cd.", "The strongest bonds, judged by their lengths, form layers, and the shortest contact between those is Br–Br at 3.74 Å."]}, "run_times": {"relaxation_and_ground_state": ["The learned potential PET-MAD, first guess at the structure, which DFT may not use (11 atoms): 13 s on 4 vCPUs (Intel Xeon).", "r²SCAN+rVV10 single point, 5 runs (11 atoms): from 4 s (36 k-points, light settings) to 9 s (30 k-points, spin-polarised) on 4 vCPUs (AMD EPYC), summing to 36 s.", "r²SCAN+rVV10 single point, 25 runs (spin-polarised, light settings): from 3 s (11 atoms, 48 k-points) to 11 s (22 atoms, 64 k-points) on 16 vCPUs (AMD EPYC), summing to 2.5 min.", "r²SCAN+rVV10 relaxation, 10 runs (spin-polarised): from 4 s (11 atoms, 16 k-points, 2 steps) to 49 s (22 atoms, 64 k-points, 12 steps) on 16 vCPUs (AMD EPYC), summing to 2.7 min.", "r²SCAN+rVV10 single point with band energies, 2 runs (22 atoms, 64 k-points, spin-polarised): 14 s (bands at 14 k-points) and 29 s (bands at 76 k-points) on 16 vCPUs (AMD EPYC).", "Together these used 99 vCPU-minutes."]}}